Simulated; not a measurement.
{"formula": "Nd2Fe17N3", "space_group": "R-3m", "property": "electric field gradients and quadrupole couplings", "method": {"name": "r²SCAN", "program": "our DFT code", "known_error": "In our tests on 74 crystals, none a known magnet or with a U, 83 quadrupole couplings lay typically 10% from the measured ones, but small ones can be far off, and in four salts with nearly degenerate d orbitals Fe's Mössbauer splittings were mostly 1.6 to 3 times too large."}, "notes": ["The gradients are for atoms at rest. Vzz is the tensor's principal value of largest size. A coupling is the size of eQVzz/h, for the isotope's tabulated quadrupole moment Q (Stone, IAEA, INDC(NDS)-0833, 2021). A site's number counts its element's sites in the structure's order.", "The gradients are those of the magnetic state, whose order, uneven filling of the orbitals or slight distortion can give a site a gradient or an asymmetry that the structure's symmetry forbids. Where it makes a site's atoms differ, the largest is given. An NQR line leaves out the hyperfine field of that order, which would split it.", "In our tests on five metals of lanthanides with 4f in the core, each relaxed in both codes, our DFT code's and VASP's gradients at atoms other than the lanthanide and Pt differed by up to a quarter, and small ones and their asymmetries by more.", "Any hyperfine field from the 4f moments of Nd is left out.", "The remaining notes are on the crystal's structure and ground state.", "Nd is calculated as trivalent, with its 4f electrons held in the core, so their moment and levels are left out. Its PAW file is pslibrary's, regenerated with an added f projector that was set by agreement with VASP.", "r²SCAN can give a metal moments that are too large, or that the real one lacks, and can choose the wrong order.", "r²SCAN puts the magnetic metals Cr, Fe and Co too low in energy beside many of their compounds, so this crystal's energy above the hull may be too high."], "caution": "Some of these results are doubtful; see the notes after them.", "values": {"sites": {"Nd": {"Vzz_1e21_V_per_m2": null}, "Fe1": {"Vzz_1e21_V_per_m2": 0.85, "asymmetry": 0.0}, "Fe2": {"Vzz_1e21_V_per_m2": 5.48, "asymmetry": 0.19}, "Fe3": {"Vzz_1e21_V_per_m2": -1.78, "asymmetry": 0.57}, "Fe4": {"Vzz_1e21_V_per_m2": 5.33, "asymmetry": 0.34}, "N": {"Vzz_1e21_V_per_m2": -2.32, "asymmetry": 0.02, "Vzz_axis": "at right angles to c", "isotope": "14N", "quadrupole_coupling_size_MHz": 1.15, "highest_NQR_line_MHz": 0.866}}}, "structure": {"cell": {"a": 8.801, "c": 12.59}, "sites": [["Nd", "6c", 0, 0, 0.3427], ["Fe", "6c", 0, 0, 0.0948], ["Fe", "9d", 0.5, 0, 0.5], ["Fe", "18f", 0.283, 0, 0], ["Fe", "18h", 0.1611, 0.8389, 0.1797], ["N", "9e", 0.5, 0, 0]], "relaxed_in": "r²SCAN", "starting_structure": "a calculated one from the Materials Project"}, "ground_state": {"method": "r²SCAN", "program": "our DFT code", "energy_above_hull_meV_per_atom": 92, "magnetic_order_without_4f_moments": "ferromagnetic"}, "notes_on_the_results": {"notes": ["In 10²¹ V/m², Vzz comes out as +13.8 (asymmetry 0.00) at Nd. That isn't given as a value, since the 4f electrons are frozen as a round shell, which leaves out their own gradient.", "Among the atoms of N, Vzz lies along 3 different directions.", "By Löwdin's projections, N's p orbital along the axis of Vzz holds 1.50 electrons, and the two across it 1.43 each on average. These counts move charge from anions to cations, so they compare only between sites with like neighbours, and to about 0.03 electron. In our tests an imbalance of under 0.2 electron followed the gradient poorly.", "At Fe1, Fe2, Fe3 and Fe4, a coarser mesh of k-points may change the gradient by up to a quarter, or by 0.04 × 10²¹ V/m² where it is small."]}, "run_times": {"this_property": ["Our DFT code, r²SCAN single point with electric field gradients, 2 runs (22 atoms, spin-polarised): 58 s (400 k-points) and 1.9 min (864 k-points) on 16 vCPUs (AMD EPYC).", "Our DFT code, r²SCAN single point (22 atoms, 400 k-points, spin-polarised): 51 s on 16 vCPUs (AMD EPYC).", "Together these used 59 vCPU-minutes."]}}